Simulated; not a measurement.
{"formula": "Zr6ON", "space_group": "R32", "property": "pair of antisites", "of": {"defect": "N and O on each other's sites", "charge": 0}, "method": {"name": "r²SCAN supercell, relaxed in a fixed cell", "program": "dft", "known_error": "It wasn't checked against measurement; in our tests larger cells changed it by up to 0.52 eV, and may change it by more where the two atoms aren't neighbours or leave their sites."}, "notes": ["Two nearby atoms of unlike elements, from among N and O, were exchanged in a supercell of 48 atoms that repeats every 9.8 Å, and all atoms were relaxed in the fixed cell."], "caution": "Some of these results are doubtful; see the notes after them.", "values": {"energy_to_exchange_two_nearby_atoms_eV": -0.04}, "structure": {"cell": {"a": 5.656, "c": 31.4}, "sites": [["Zr", "9d", 0.3411, 0, 0], ["Zr", "9e", 0.3487, 0, 0.5], ["Zr", "18f", 0.0031, 0.6561, 0.9164], ["O", "6c", 0, 0, 0.3746], ["N", "6c", 0, 0, 0.2087]], "relaxed_in": "r²SCAN", "starting_structure": "a calculated one, made by putting other elements into a structure from the Materials Project or the Crystallography Open Database and relaxing it with the learned potential PET-OMat"}, "ground_state": {"method": "r²SCAN", "program": "dft", "energy_above_hull_meV_per_atom": 6, "magnetic_order": "none"}, "notes_on_the_results": {"notes": ["The pair is N–O (4.18 Å), whose exchange takes −0.04 eV. Since that is below zero, the crystal is lower with some atoms exchanged than in this order.", "The mean distance to the atoms that were nearest to each site goes from 2.26 to 2.28 Å with O on N's site (6 Zr) and from 2.28 to 2.26 Å with N on O's site (6 Zr).", "A learned potential (PET-OMat) gave DFT its first guess, and found no other low minimum by pushing the atoms around this pair, leaving aside any in which it goes back. The relaxation kept any symmetry that the pair has, which may be all that stops its atoms from going back.", "The remaining notes are on the crystal's structure and ground state.", "The crystal lies 6 meV per atom above another structure of this formula, one from Alexandria in space group P-31c."]}, "run_times": {"this_property": ["The learned potential PET-OMat, relaxations of a supercell with an antisite pair (48 atoms, 1 defect position): 19 s on 16 vCPUs (AMD EPYC).", "r²SCAN relaxation in a fixed cell, 2 runs (48 atoms, 3×3×3 k-mesh): 44 s (3 steps) and 47 s (4 steps) on 16 vCPUs (AMD EPYC).", "r²SCAN single point, 3 runs (48 atoms): from 92 s (3×3×3 k-mesh, spin-polarised) to 4.3 min (180 k-points) on 16 vCPUs (AMD EPYC), summing to 7.5 min.", "r²SCAN single point, 2 runs (16 atoms): 44 s (81 k-points) and 2.7 min (540 k-points) on 4 vCPUs (Intel Xeon).", "Together these used 2.7 vCPU-hours.", "Its runs, timed or not, include those on the perfect crystal."]}}